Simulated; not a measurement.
{"property": "capture of carriers at a defect's level", "host": "diamond", "formula": "C", "space_group": "Fd-3m", "defect": "Mg on a site of C next to an interstitial H", "symbol": "Mg_C–H_i", "level": "(+1/0)", "series": ["Capture at the levels of Mg_C–H_i in diamond", "Capture at the (+1/0) level of Mg_C in diamond, alone and with a neighbouring defect", "Capture at the (+1/0) level of H_i in diamond, alone and with a neighbouring defect"], "method": "Every value is calculated by DFT, and not measured, in our plane-wave PAW DFT code. Each is under its method's name: the screened hybrid HSE06; DD-r²SCAN, which is r²SCAN with a share of 1/ε∞ = 0.173 of unscreened exact exchange; the middle-range hybrid HISS; or plain r²SCAN, whose gap is too narrow. The cell has 216 sites, on r²SCAN's lattice, with a shifted 2×2×2 k-mesh and smooth cutoffs centred on 480 eV (HSE06 and HISS) and 510 eV (DD-r²SCAN and r²SCAN). Each charge's start came from a search of many sites, shapes and spins in r²SCAN and HSE06, on an earlier build. HSE06 relaxed those starts. To find two states that a downhill path joins, one charge's structure is then given the other charge and relaxed. Each method relaxed both states at those spins, and followed each along the line through the minima, with closed shells kept unpolarised. Lower electronic states were searched for at both minima's structures, and not at the other points. The points take a looser SCF tolerance than the default, which moved a test's energy by under 0.2 meV. Where the carrier leaves its orbital on the defect, the difference of the two curves is extended as a straight line. Levels have Kumagai and Oba's correction (Phys. Rev. B 89, 195205), and count from that method's own band edges. Cross-sections follow Alkauskas, Yan and Van de Walle (Phys. Rev. B 90, 075202), on each method's anharmonic curves. All take HSE06's electron–phonon coupling with the bands within 26 meV of the edge, uncorrected for the cell's charge, and a point charge's Sommerfeld factor at HSE06's harmonic mean mass. That analysis is by our own code. There is no spin–orbit coupling, dispersion term, vibrational entropy or narrowing of the gap by vibrations.", "lab_check": {"result": "This kind missed most of the marks that were set before it was compared with measurements. Only its levels passed. The figures are HSE06's, mostly for Si, Ge and GaN, and no gate oxide or silicon nitride was checked.", "levels": "Passed in HSE06 and DD-r²SCAN, and missed in the other two. 55 of 57 were found, and missed by 0.13 eV on average (10% of the gap), and by up to 0.67. DD-r²SCAN's missed by 0.13, HISS's by 0.18 and r²SCAN's by 0.28. Differences within a host missed by 0.14 eV, which is 90% of their mean size, though those over 0.2 eV had the right sign in 93% of pairs. The only three in oxides (Ga₂O₃ and ZnO) were all about 0.4 eV too shallow (34 to 71% of their depth). HSE06's gaps of GaN and AlN are 8% too narrow, and the other hybrids' 5 to 16% too wide. Oxides' gaps may be further off.", "relaxation_energies": "Missed. 20 were too large by 0.17 eV on average (53% of the measured mean), as an offset and not a factor, and the other hybrids' were larger still. In GaN about 0.07 eV of that comes from how the measured ones are defined. Changes within a host were good to 28%, and those over 0.1 eV had the right sign in 96% of pairs. Ten phonon energies were 37% too low, largely as they leave out the ions beyond the cell.", "light": "Missed. All 16 energies were too low, by 0.45 eV on average (17%; DD-r²SCAN's missed by 12% and HISS's by 11%) and by up to 1.3 in ZnO, though changes over 0.2 eV within a host all had the right sign. Ten widths in GaN were within 11% on average, but their order was unreliable.", "cross_sections": "Missed badly. 30 of 44 got a value. The 16 that release under three times their relaxation energy were off by a median factor of 10, and by up to 10⁵. The other 14 were off by a median factor of about 6,000, and by up to 10¹⁰ or more, nearly all too low, as were all 7 at attractive centres.", "barriers": "Missed. The cross-sections' own had a value for only 11, which missed by 0.02 eV on average, or as much as their size. Of the 16 classical barriers on the curves, 8 were under 0.1 eV, and the rest were 0.12 to 2.3 eV. So a high barrier or a small cross-section here doesn't show that the real capture is slow."}, "known_error": "A random sample, of 69 levels of 25 defects, was repeated in HSE06 in a cell about twice as large, at one k-point. In gaps over 2 eV the levels moved by 0.3% of the gap on average, the relaxation energies by 1.5% of their mean and the barriers by 5% of theirs. In narrower gaps those were 1.3%, 7% and 27%, the last mostly in a few cases. Cross-sections typically moved under twofold, but at worst by over 10⁵ (in Ge). By the later, fuller set of those repeats, about one in nine distances between the minima, and one in seven Huang–Rhys factors, moved by 10% or more. Searching 26 crossings in all coordinates changed their barriers by about 20% of their mean, and lowered 5 by over 0.1 eV. In a small cell, VASP's HSE06 repeated 172 sums of the two relaxation energies to 0.3% of their mean in the wider gaps, and to 0.5% in the narrower. In one more it ended in another electronic state, and was 55% higher. A barrier that rests on an extended curve is rough. Searching 61 defects again, with three times the random moves, found a lower state at 7 of their 183 stable charges (4%).", "definitions": "Q is the mass-weighted distance along the straight line from the higher charge's minimum (x = 0) to the lower's (x = 1). A charge's relaxation energy is its energy at the other's structure above its own minimum. Its phonon energy is from the cell's curvature along Q about that minimum, and its Huang–Rhys factor counts the phonons in its relaxation. A barrier on the curves is the least classical energy at which the two states meet, with the carrier at its band's edge. Tunnelling or a crossing off the line can make a real activation energy far lower, and a repulsive centre's field adds to it. Marcus's is (released − λ)²/4λ, for the mean relaxation energy λ, where the two are within twofold. A capture is inverted if it releases more than the final charge's relaxation energy. Light's energies are vertical ones, between the level and that band's edge. They're given where they lie in the gap and both charges keep the carrier on the defect, and don't show that it glows. A width is at half height, for a Gaussian. It takes one vibration along the line for all those in the cell, and so is narrower than they would give wherever soft and stiff ones both take part. A cross-section is for direct capture by many phonons alone, into one final structure, and is the coefficient over √(3kT/m), with the density-of-states mass. It leaves out capture through excited or hydrogen-like states, other vibrations, Auger capture and light, so a real one can be far larger. The carrier is taken to be in its band, though many oxides trap holes by themselves. A host's atom between the sites, with an empty site beside it, has sometimes just swung aside by about 1 Å, with its bonds whole. A small v is a vacancy.", "notes_with_values_in_HSE06_unless_they_name_another_method": ["Some of these results are doubtful; see the notes after them."], "band_gap_eV": {"HSE06": 5.3, "DD-r²SCAN": 5.59, "HISS": 6.02, "r²SCAN": 4.36}, "level_above_valence_band_eV": {"HSE06": 1.18, "DD-r²SCAN": 1.3, "HISS": 1.41, "r²SCAN": 0.78}, "distance_between_the_minima_u½Å": {"HSE06": 0.74, "DD-r²SCAN": 0.59, "HISS": 0.66, "r²SCAN": 0.68}, "longest_move_of_an_atom_Å": {"HSE06": 0.33, "DD-r²SCAN": 0.21, "HISS": 0.2, "r²SCAN": 0.34}, "states": [{"charge": 1, "net_spin_μB": 2, "structure_in_HSE06": "One Mg lies 0.86 Å from a 4-fold site of C, with 1 H at 1.59 Å and 10 C at 1.82 to 2.60 Å. One H lies between the sites, with 1 C at 1.01 Å. Those two atoms are 1.59 Å apart.", "relaxation_energy_eV": {"HSE06": 0.18, "DD-r²SCAN": 0.17, "HISS": 0.2, "r²SCAN": 0.15}, "phonon_energy_meV": {"HSE06": 59, "DD-r²SCAN": 60, "HISS": 69, "r²SCAN": 62}, "Huang_Rhys_factor": {"HSE06": 3.1, "DD-r²SCAN": 2.9, "HISS": 3.0, "r²SCAN": 2.5}}, {"charge": 0, "net_spin_μB": 1, "structure_in_HSE06": "One Mg lies 0.79 Å from a 4-fold site of C, with 1 H at 1.56 Å and 10 C at 1.79 to 2.50 Å. One H lies between the sites, with 1 C at 1.03 Å. Those two atoms are 1.56 Å apart.", "relaxation_is_a_rough_one_from_an_extended_curve_in": "r²SCAN", "relaxation_energy_eV": {"HSE06": 0.18, "DD-r²SCAN": 0.2, "HISS": 0.24, "r²SCAN": 0.1}, "phonon_energy_meV": {"HSE06": 61, "DD-r²SCAN": 73, "HISS": 70, "r²SCAN": 63}, "Huang_Rhys_factor": {"HSE06": 2.9, "DD-r²SCAN": 2.7, "HISS": 3.4, "r²SCAN": 1.6}}], "electron_capture": {"reaction": "Mg_C–H_i(+1) + e⁻ → Mg_C–H_i(0)", "centre": "attractive", "energy_released_eV": {"HSE06": 4.12, "DD-r²SCAN": 4.28, "HISS": 4.61, "r²SCAN": 3.58}, "barrier_rests_on_an_extended_curve_in": "HSE06, DD-r²SCAN, HISS and r²SCAN", "barrier_on_the_curves_eV": {"HSE06": "over 2.5", "DD-r²SCAN": "over 2.5", "HISS": "over 2.5", "r²SCAN": "over 2.5"}, "Marcus's_barrier_eV": {"HSE06": "over 2.5", "DD-r²SCAN": "over 2.5", "HISS": "over 2.5", "r²SCAN": "over 2.5"}, "emitted_light_eV": {"HSE06": 3.95, "DD-r²SCAN": 4.09, "HISS": 4.37}, "its_width_at_0_K_eV": {"HSE06": 0.2, "DD-r²SCAN": 0.28, "HISS": 0.29}, "absorbed_light_that_frees_the_carrier_eV": {"HSE06": 4.3, "DD-r²SCAN": 4.46, "HISS": 4.82, "r²SCAN": 3.74}, "doubts_on_the_cross_section": "In HSE06 the capture releases over three times its relaxation energy, where one vibration gives far too little, and other routes usually take over. An attractive centre often captures much faster through its hydrogen-like states.", "direct_multiphonon_cross_section_at_300_K_cm²": {"HSE06": "under 1e-24", "DD-r²SCAN": "under 1e-24", "r²SCAN": "under 1e-24"}, "in_HSE06": {"coupling_eV_per_u½Å": 0.055, "coupling_taken_at": "Mg_C–H_i(0)", "Sommerfeld_factor_at_300_K": 17.0}}, "hole_capture": {"reaction": "Mg_C–H_i(0) + h⁺ → Mg_C–H_i(+1)", "centre": "neutral", "energy_released_eV": {"HSE06": 1.18, "DD-r²SCAN": 1.3, "HISS": 1.41, "r²SCAN": 0.78}, "barrier_rests_on_an_extended_curve_in": "DD-r²SCAN and r²SCAN", "barrier_on_the_curves_eV": {"HSE06": "not found, as too few points count", "DD-r²SCAN": "over 2.5", "HISS": "not found, as the level stops moving", "r²SCAN": "1.6 to over 2.5, by where the extension begins"}, "Marcus's_barrier_eV": {"HSE06": 1.39, "DD-r²SCAN": 1.69, "HISS": 1.58, "r²SCAN": 0.83}, "emitted_light_eV": {"HSE06": 0.99, "DD-r²SCAN": 1.13, "HISS": 1.2, "r²SCAN": 0.62}, "its_width_at_0_K_eV": {"HSE06": 0.22, "DD-r²SCAN": 0.25, "HISS": 0.16, "r²SCAN": 0.21}, "absorbed_light_that_frees_the_carrier_eV": {"HSE06": 1.35, "DD-r²SCAN": 1.5, "HISS": 1.65}, "direct_multiphonon_cross_section_at_300_K_cm²": {"DD-r²SCAN": 4.7e-23}, "in_HSE06": {"coupling_eV_per_u½Å": 0.066, "coupling_taken_at": "Mg_C–H_i(0)", "Sommerfeld_factor_at_300_K": 1.0}}, "agreement_between_methods": {"the_level_lies": {"in the gap's lower half": "HSE06, DD-r²SCAN, HISS and r²SCAN"}, "the_electron's_capture_is": {"inverted": "HSE06, DD-r²SCAN, HISS and r²SCAN"}, "the_hole's_capture_is": {"inverted": "HSE06, DD-r²SCAN, HISS and r²SCAN"}, "range_of_λ_among_the_hybrids_as_percent_of_its_mean": 22}, "atoms_in_HSE06": {"orbital_that_takes_the_carrier": "By Löwdin's projections at x = 0.5 and one k-point, which can make like atoms differ, it has 34% on C2 (mostly p) and 29% on C4 (mostly p), and 7% on the half of the atoms that is furthest from the defect.", "bonds_and_near_distances_that_change_most_Å_from_+1_to_0": ["C1–Mg1 2.602 → 2.504", "C8–Mg1 2.271 → 2.344", "C7–Mg1 1.982 → 2.053", "C9–Mg1 2.271 → 2.324", "C5–Mg1 1.982 → 2.020", "C4–Mg1 1.824 → 1.789"], "columns": "atom | place at x = 0, in Å from the defect's middle | move to x = 1, in Å | moments at x = 0 and 1, in μB", "nearest_atoms": ["H1 | 0.46 -0.46 0.46 | 0.27 0.14 -0.12 | 0.02 0.01", "Mg1 | -0.46 0.46 -0.46 | 0.00 -0.08 0.05 | 0.13 0.07", "C1 | 1.04 -1.04 1.04 | 0.01 0.02 -0.02 | 0.00 0.00", "C2 | 1.18 1.03 -1.03 | -0.04 -0.05 0.03 | 0.33 0.02", "C3 | -1.03 -1.18 -1.03 | -0.03 -0.03 -0.03 | 0.33 0.40", "C4 | -1.03 1.03 1.18 | 0.01 -0.03 -0.01 | 0.33 0.09", "C5 | -1.80 1.80 0.10 | 0.01 -0.01 0.01 | 0.02 0.01", "C6 | -1.80 -0.10 -1.80 | 0.00 0.01 0.00 | 0.02 0.03", "C7 | 0.10 1.80 -1.80 | 0.01 -0.01 0.01 | 0.02 0.00", "C8 | -0.84 2.66 -0.84 | 0.00 -0.01 0.00 | 0.01 0.00", "C9 | -0.84 0.84 -2.66 | 0.00 0.00 0.01 | 0.01 0.01"]}, "curves_in_HSE06": {"columns": "x | Q in u½Å | the cell's energy in eV above its own minimum, of Mg_C–H_i(+1) | of Mg_C–H_i(0). Brackets mark a point that the curve leaves out, as one charge's electrons are changing their state there or before it, and a dash one that wasn't obtained.", "points": ["-2.31 | -1.71 | 2.597 | –", "-1.79 | -1.33 | 1.419 | –", "-1.29 | -0.96 | 0.644 | –", "-0.85 | -0.63 | 0.235 | (0.438)", "0.00 | 0.00 | 0.000 | 0.175", "0.25 | 0.18 | 0.013 | 0.103", "0.50 | 0.37 | 0.047 | 0.049", "0.75 | 0.55 | 0.102 | 0.014", "1.00 | 0.74 | 0.183 | 0.000", "1.82 | 1.35 | 0.736 | 0.231", "2.28 | 1.68 | (1.299) | 0.634", "2.80 | 2.07 | (2.031) | 1.412", "3.36 | 2.48 | – | 2.592"]}, "host_crystal": {"primitive_cell_Å": ["0.0000 1.7799 -1.7799", "-1.7799 -1.7799 0.0000", "0.0000 1.7799 1.7799"], "supercell_matrix": [[-3, 0, 3], [-3, 0, -3], [-3, -6, -3]], "nearest_image_Å": 10.7, "means_over_directions_in_r²SCAN": {"optical_permittivity": 5.78, "static_permittivity": 5.78}, "masses_of_one_band_and_valley_in_HSE06": {"electron": {"density_of_states": 0.48, "harmonic_mean": 0.37}, "hole": {"density_of_states": 0.61, "harmonic_mean": 0.33}}}, "notes_on_the_results": {"notes_with_values_in_HSE06_unless_they_name_another_method": ["In HISS an atom ended over 0.25 Å from its start, so the values are for another structure than HSE06's.", "In HISS the level stops moving along the line before it reaches the valence band. An excited state, which an extended curve may follow, or other motions could still take it there, so this doesn't show that holes are captured slowly.", "In HISS the carrier moves to other atoms on the way to the valence band, and the curves follow it. Its first orbital might still reach the band.", "In r²SCAN the range of the hole's barrier includes an extension from a point at which two orbitals seem to mix, which tends to be too high."]}, "run_times": ["HSE06 relaxation and search for lower electronic states in our DFT code, 3 runs (217 atoms): 41 to 72 s each on one H100.", "HSE06 in our DFT code: both charges' relaxations, the points of both curves, and the searches for lower electronic states (217 atoms): 313 s on one H100.", "HSE06 relaxation of the perfect supercell, and band edges in the primitive cell, in our DFT code (216 atoms): 11 s on one H200.", "HSE06 electron–phonon couplings with the band edges in our DFT code (217 atoms): 197 s on one H100.", "DD-r²SCAN in our DFT code: both charges' relaxations, the points of both curves, and the searches for lower electronic states (217 atoms): 399 s on one H100.", "DD-r²SCAN relaxation of the perfect supercell, and band edges in the primitive cell, in our DFT code (216 atoms): 16 s on one H200.", "HISS in our DFT code: both charges' relaxations, the points of both curves, and the searches for lower electronic states (217 atoms): 382 s on one H100.", "HISS relaxation of the perfect supercell, and band edges in the primitive cell, in our DFT code (216 atoms): 32 s on one H200.", "r²SCAN in our DFT code: both charges' relaxations, the points of both curves, and the searches for lower electronic states (217 atoms): 1,688 s on 32 vCPUs (Intel Xeon 6975P-C).", "r²SCAN relaxation of the perfect supercell, and band edges in the primitive cell, in our DFT code (216 atoms): 22 s on 32 vCPUs (AMD EPYC)."]}